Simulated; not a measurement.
{"formula": "ZrSnTe", "space_group": "P4/nmm", "property": "phonon spectrum", "method": {"name": "harmonic phonons by finite displacements in r²SCAN", "program": "The DFT code for the forces and phonopy 4.13 for the interpolation, with our own scripts for the force constants and sums", "known_error": "In our tests on crystals that r²SCAN makes metals without moments, the entropy at 298 K was typically 2% from the measured one and at worst 13% too low (13 crystals), the highest optical frequency at Γ, without any longitudinal shift, typically 4% and at worst 14% (14), and the zone's boundary wasn't tested."}, "notes": ["The force constants are from frozen waves at 8 distinct wavevectors, on a superlattice that is at least 11 Å across.", "The electrons are smeared by 0.15 eV, which weakens any anomaly that comes from the Fermi surface.", "The sums over the modes are given whether or not the crystal survives to each temperature, and leave out anharmonicity, thermal expansion and the electrons' part.", "The k-points can move a metal's low modes far: in our tests a denser mesh raised one by half in one metal, and made a large imaginary one real in another.", "An instability that the Fermi surface causes between the calculated wavevectors could be missed, as could a weak one to a uniform strain.", "The Debye temperature is that of a Debye spectrum with the same mean frequency, and can lie far from the usual one, which rests on the sound waves.", "The dispersion's lines are in the reciprocal axes of the conventional cell, and run from Γ up to the wave that doubles the primitive cell. A point with * is interpolated, which is least sure for the lowest branches, and can make a real mode imaginary.", "The values leave out spin–orbit coupling."], "caution": "Some of these results are doubtful; see the notes after them.", "structure": {"origin_choice": 2, "cell": {"a": 4.095, "c": 8.785}, "sites": [["Zr", "2c", 0.25, 0.25, 0.2635], ["Sn", "2a", 0.75, 0.25, 0], ["Te", "2c", 0.25, 0.25, 0.6198]], "relaxed_in": "r²SCAN", "starting_structure": "a calculated one from the Materials Project"}, "values": {"has_imaginary_modes": false, "highest_frequency_cm-1": 212, "optical_frequencies_at_gamma_cm-1": [78, 78, 90, 90, 109, 133, 133, 147, 147, 151, 151, 190, 190, 193, 212], "frequencies_at_zone_boundary_cm-1": {"Z": [44, 44, 53, 53, 78, 90, 103, 103, 109, 136, 137, 137, 157, 157, 190, 190, 201, 209], "M": [71, 71, 82, 82, 110, 110, 119, 119, 121, 121, 161, 161, 162, 162, 168, 168, 212, 212], "A": [71, 71, 87, 87, 98, 98, 115, 115, 128, 128, 163, 163, 163, 163, 172, 172, 212, 212], "R": [91, 91, 106, 106, 108, 108, 123, 123, 134, 134, 160, 160, 161, 161, 166, 166, 189, 189], "X": [95, 95, 107, 107, 108, 108, 123, 123, 130, 130, 157, 157, 160, 160, 168, 168, 190, 190]}, "dispersion_cm-1": {"(ζ, 0, 0)": {"ζ = 0": [0, 0, 0, 78, 78, 90, 90, 109, 133, 133, 147, 147, 151, 151, 190, 190, 193, 212], "ζ = 1/8*": [27, 31, 44, 85, 86, 94, 95, 109, 132, 136, 146, 149, 152, 155, 188, 190, 190, 209], "ζ = 1/4*": [53, 60, 82, 100, 100, 103, 104, 109, 130, 141, 142, 153, 154, 163, 183, 186, 186, 203], "ζ = 3/8*": [77, 87, 103, 104, 107, 110, 116, 120, 133, 138, 140, 153, 162, 167, 172, 176, 185, 196], "ζ = 1/2": [95, 95, 107, 107, 108, 108, 123, 123, 130, 130, 157, 157, 160, 160, 168, 168, 190, 190]}, "(ζ, ζ, 0)": {"ζ = 0": [0, 0, 0, 78, 78, 90, 90, 109, 133, 133, 147, 147, 151, 151, 190, 190, 193, 212], "ζ = 1/8*": [32, 38, 66, 80, 97, 99, 101, 109, 132, 137, 147, 149, 155, 157, 184, 188, 191, 207], "ζ = 1/4": [55, 72, 82, 105, 109, 112, 113, 121, 127, 143, 146, 158, 160, 162, 167, 186, 188, 203], "ζ = 3/8*": [67, 82, 96, 101, 105, 110, 116, 117, 119, 134, 152, 161, 162, 163, 165, 174, 204, 209], "ζ = 1/2": [71, 71, 82, 82, 110, 110, 119, 119, 121, 121, 161, 161, 162, 162, 168, 168, 212, 212]}, "(0, 0, ζ)": {"ζ = 0": [0, 0, 0, 78, 78, 90, 90, 109, 133, 133, 147, 147, 151, 151, 190, 190, 193, 212], "ζ = 1/8*": [13, 13, 22, 75, 75, 93, 93, 109, 127, 136, 144, 144, 153, 153, 190, 190, 194, 212], "ζ = 1/4*": [25, 25, 44, 68, 68, 98, 98, 109, 116, 137, 141, 141, 155, 155, 190, 190, 196, 211], "ζ = 3/8*": [37, 37, 59, 59, 64, 102, 102, 102, 109, 137, 138, 138, 157, 157, 190, 190, 199, 209], "ζ = 1/2": [44, 44, 53, 53, 78, 90, 103, 103, 109, 136, 137, 137, 157, 157, 190, 190, 201, 209]}}, "density_of_states": {"bin_width_cm-1": 20, "percent_of_modes": [0, 1, 2, 6, 12, 21, 14, 13, 17, 10, 5]}, "mean_frequency_cm-1": 134, "mean_frequency_by_element_cm-1": {"Zr": 151, "Sn": 134, "Te": 116}, "debye_temperature_of_the_mean_frequency_K": 256, "widest_gap_cm-1": 0, "zero_point_energy_meV_per_atom": 24.8, "vibrational_free_energy_meV_per_atom": {"50 K": 24, "100 K": 20, "200 K": -3, "298 K": -36, "600 K": -184, "1000 K": -440}, "vibrational_entropy_J_per_K_mol_atoms": {"50 K": 4.0, "100 K": 13.7, "200 K": 28.3, "298 K": 37.7, "600 K": 54.8, "1000 K": 67.4}, "isochoric_heat_capacity_J_per_K_mol_atoms": {"50 K": 9.1, "100 K": 18.3, "200 K": 23.0, "298 K": 24.0, "600 K": 24.7, "1000 K": 24.9}, "isochoric_specific_heat_at_298_K_J_per_g_K": 0.214, "mean_on_site_force_constant_N_per_m": {"Zr": 130, "Sn": 139, "Te": 107}, "rms_displacement_along_one_axis_at_298_K_Å": {"Zr": 0.073, "Sn": 0.075, "Te": 0.076}, "rms_displacement_along_one_axis_at_0_K_Å": {"Zr": 0.037, "Sn": 0.035, "Te": 0.035}, "rms_displacement_by_axis_at_298_K_Å": {"Zr": {"c": 0.066, "perpendicular to c": 0.076}, "Sn": {"c": 0.081, "perpendicular to c": 0.072}, "Te": {"c": 0.072, "perpendicular to c": 0.078}}}, "ground_state": {"method": "r²SCAN", "program": "dft", "energy_above_hull_meV_per_atom": 0, "magnetic_order": "none"}, "notes_on_the_results": {"notes": ["The zone's boundary is listed only where a wave doubles the cell. The softest mode there has 70% of its kinetic energy on Sn and 22% on Zr, and moves the atoms mostly perpendicular to c. Sn moves furthest.", "The spectrum has no gap wider than 6 cm⁻¹.", "It's calculated as a metal, without LO–TO splitting, so if the real crystal has a gap, the top of each band of modes may be too low."]}, "run_times": {"this_property": ["r²SCAN single point (6 atoms, 576 k-points): 12 s on 4 vCPUs (AMD EPYC).", "r²SCAN single point, 25 runs: from 10 s (6 atoms, 576 k-points) to 65 s (24 atoms, 144 k-points) on 16 vCPUs, summing to 13 min.", "phonopy, phonon spectrum and thermal properties from given force constants (6 atoms): 1 s on 4 vCPUs (AMD EPYC).", "phonopy, phonon density of states from given force constants (6 atoms): 1 s on 4 vCPUs (AMD EPYC).", "phonopy, phonon dispersion from given force constants (6 atoms): 1 s on 4 vCPUs (AMD EPYC).", "Together these used 3.5 vCPU-hours."]}}